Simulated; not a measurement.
{"formula": "Ag2GaS3", "space_group": "Imm2", "property": "relaxed structure and formation energy", "method": {"name": "r²SCAN", "program": "dft", "known_error": "On compounds other than oxides and halides in our tests, it missed measured formation enthalpies by 0.06 eV per atom and volumes by 1.6% on average. Its competing phases and elements may have used any of our builds. Put on one zero, their energies agreed within 0.13 meV per atom in nine of ten, but about one magnetic run in fifty ended in another state."}, "notes": ["A learned potential took the relaxation's first steps, and DFT finished it. No distortion of lower symmetry was looked for, except any that an order of spins or orbitals brings, so the crystal may be unstable against one.", "The hull is built from a list of measured and predicted phases of these elements, in the same method. Most of those were relaxed by a learned potential and then loosely by DFT, which in a few left the potential's cell as it was.", "In our tests the cohesive energies of 22 transition metals missed by 0.4 eV per atom on average, and a compound carries its elements' errors in proportion.", "The states at the Fermi level are averaged over about 0.1 eV.", "A label such as S1 counts that element's sites, in the structure's order.", "The formation energy is relative to fcc Ag, α-Ga and orthorhombic S₈.", "Our list of phases has no other structure of this formula, so none was compared."], "values": {"formation_energy_eV_per_atom": -0.382, "energy_above_hull_meV_per_atom": 75, "cohesive_energy_eV_per_atom": 3.29, "band_gap_eV": 0.0, "states_at_fermi_level_per_eV_per_atom": 0.48, "unenhanced_sommerfeld_coefficient_mJ_per_K2_per_mol_of_atoms": 1.14, "density_g_per_cm3": 4.83, "volume_Å3_per_atom": 21.87, "magnetic_order": "none", "dimensions_of_bonding": 3, "is_polar": true, "nearest_neighbours_Å": {"Ga–S": 2.26, "Ag–S": 2.46}, "neighbours": {"Ag": "4 S (2 at 2.46, 1 at 2.50 and 1 at 2.58 Å) [AgS₄ tetrahedron, angles 98 to 115°]", "Ga": "4 S (2 at 2.26 and 2 at 2.32 Å) [GaS₄ tetrahedron]", "S1": "2 Ga at 2.32 Å (107° apart) and 2 Ag at 2.58 Å", "S2": "1 Ga at 2.26 Å and 3 Ag (2 at 2.46 and 1 at 2.50 Å)"}, "shortest_distances_of_other_pairs_Å": {"Ag–Ag": 3.73, "Ga–Ga": 3.73, "Ag–Ga": 3.94}, "lowest_mixture_of_other_formulas": [{"formula": "AgGaS2", "space_group": "I-42d", "share_of_atoms": 0.667, "formation_energy_eV_per_atom": -0.634, "structure_is_from": "the Materials Project"}, {"formula": "AgS2", "space_group": "Pa-3", "share_of_atoms": 0.167, "formation_energy_eV_per_atom": -0.08, "structure_is_by_analogy": true}, {"formula": "Ag2S", "space_group": "Cmcm", "share_of_atoms": 0.167, "formation_energy_eV_per_atom": -0.125, "structure_is_from": "the Materials Project"}], "energy_above_that_mixture_meV_per_atom": 75}, "structure": {"cell": {"a": 3.728, "b": 11.757, "c": 5.988}, "sites": [["Ag", "4d", 0, 0.3362, 0], ["Ga", "2a", 0, 0, 0.0177], ["S", "2b", 0, 0.5, 0.2877], ["S", "4d", 0, 0.159, 0.231]], "relaxed_in": "r²SCAN", "before_relaxation": {"source": "a calculated one from the Alexandria database", "space_group": "Imm2", "cell": {"a": 3.78, "b": 11.903, "c": 5.994}, "sites": [["Ag", "4d", 0, 0.3356, 0], ["Ga", "2a", 0, 0, 0.0182], ["S", "2b", 0, 0.5, 0.2862], ["S", "4d", 0, 0.1592, 0.2321]]}}, "notes_on_the_results": {"notes": ["Through its 4 S, Ag shares corners with 7 Ag (Ag–S–Ag 96 to 110°) and 5 Ga. Through its 4 S, Ga shares corners with 10 Ag and 2 Ga (Ga–S–Ga 107°).", "No lower state came from starting with parallel or opposed spins."]}, "run_times": {"relaxation_and_ground_state": ["The learned potential PET-MAD, first guess at the structure, which DFT may not use (6 atoms): 15 s on 4 vCPUs (AMD EPYC).", "r²SCAN single point, 10 runs: from 8 s (6 atoms, 240 k-points, light settings) to 27 s (12 atoms, 120 k-points, spin-polarised, light settings) on 4 vCPUs (AMD EPYC), summing to 2.7 min.", "r²SCAN single point, 2 runs (12 atoms, 150 k-points, spin-polarised, light settings): 10 to 14 s each on 16 vCPUs (AMD EPYC).", "r²SCAN relaxation (6 atoms, 288 k-points, 6 steps): 20 s on 4 vCPUs (AMD EPYC).", "r²SCAN single point with band energies (6 atoms, 432 k-points, bands at 249 k-points): 11 s on 16 vCPUs (AMD EPYC).", "Together these used 22 vCPU-minutes."]}}